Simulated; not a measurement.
{"formula": "Ca5Zn4Al", "space_group": "P4/mmm", "property": "plasma frequency and Fermi velocity", "method": {"name": "r²SCAN", "program": "The DFT code and BoltzTraP2 26.3.1", "known_error": "In our tests on 28 metals, its plasma frequencies missed the measured ones by 13% in the median and were mostly too high, most of all in the magnets Fe and FeSn, at 1.7 and 2.6 times the measured."}, "notes": ["BoltzTraP2 interpolated the bands from 3731 irreducible k-points. The sums over the Fermi surface are at 300 K, without spin–orbit coupling. The plasma frequency is Drude's, unscreened. All electrons are taken to have one mean free path λ, which isn't calculated. Correlations that make electrons heavier are left out."], "structure": {"cell": {"a": 3.654, "c": 18.46}, "sites": [["Ca", "1a", 0, 0, 0], ["Ca", "2g", 0, 0, 0.1991], ["Ca", "2g", 0, 0, 0.3965], ["Zn", "2h", 0.5, 0.5, 0.0977], ["Zn", "2h", 0.5, 0.5, 0.2993], ["Al", "1d", 0.5, 0.5, 0.5]], "relaxed_in": "r²SCAN", "starting_structure": "a calculated one from the Alexandria database"}, "values": {"plasma_frequency_eV": 5.64, "rms_fermi_velocity_1e5_m_per_s": 7.14, "resistivity_times_mean_free_path_1e-16_ohm_m2": 11.7, "lowest_plasma_frequency_eV": 5.27, "highest_plasma_frequency_eV": 5.81, "resistivity_times_mean_free_path_along_best_axis_1e-16_ohm_m2": 11.0, "resistivity_times_mean_free_path_along_worst_axis_1e-16_ohm_m2": 13.5}, "ground_state": {"method": "r²SCAN", "program": "dft", "energy_above_hull_meV_per_atom": 41, "magnetic_order": "none"}, "notes_on_the_results": {"notes": ["The plasma frequency is 5.81 eV in the ab plane and 5.27 along c, with a root mean square of 5.64. On their own k-mesh, these sums have 0.59 states per eV and atom at the Fermi level.", "The resistivity times λ is 11.0 × 10⁻¹⁶ Ω m² in the ab plane and 13.5 along c, with a harmonic mean of 11.7."]}, "run_times": {"this_property": ["r²SCAN single point with band energies (10 atoms, 256 k-points, bands at 45 k-points): 19 s on 4 vCPUs (AMD EPYC).", "r²SCAN single point with band energies, 11 runs (10 atoms, 256 k-points): from 12 s (bands at 240 k-points) to 63 s (bands at 1,865 k-points) on 16 vCPUs, summing to 4.3 min.", "BoltzTraP2, band interpolation and Boltzmann transport, 5 runs (10 atoms, 10 bands): from 12 s (45 irreducible k-points) to 29 s (1,368 irreducible k-points) on 4 vCPUs (Intel Xeon), summing to 99 s.", "BoltzTraP2, band interpolation and Boltzmann transport (10 atoms, 10 bands, 3,731 irreducible k-points): 1.7 min on 32 vCPUs (AMD EPYC).", "Together these used 2.2 vCPU-hours."]}}